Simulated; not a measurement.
{"formula": "Na2GeS3", "space_group": "P2_1/c", "property": "band gap under pressure", "method": {"name": "r²SCAN, from cells of slightly less and more volume with the shape and atoms relaxed, at 0 K", "program": "dft", "known_error": "In our tests of r²SCAN on nine mostly stiff crystals without moments, the gap's dE/d ln V was on average 1.0 eV from the measured one and its dE/dP 7 meV per GPa, though a soft crystal's error per GPa can be many times that."}, "notes": ["The remaining notes are on the crystal's structure and ground state.", "The gap in r²SCAN is typically 20 to 30% too narrow, by our tests."], "caution": "The crystal's structure or ground state is in some doubt; see the notes after the results.", "values": {"gap_slope_with_pressure_meV_per_GPa": 59.8, "gap_slope_with_log_volume_eV": -1.25, "least_direct_gap_slope_with_log_volume_eV": -1.25, "hydrostatic_bulk_modulus_GPa": 20.9}, "structure": {"cell": {"a": 6.878, "b": 15.345, "c": 5.821, "beta": 113.61}, "sites": [["Na", "4e", 0.0499, 0.1671, 0.0155], ["Na", "4e", 0.2804, 0.5312, 0.1645], ["Ge", "4e", 0.4503, 0.1708, 0.6468], ["S", "4e", 0.115, 0.1435, 0.5485], ["S", "4e", 0.326, 0.5671, 0.6717], ["S", "4e", 0.4805, 0.6925, 0.1996]], "relaxed_in": "r²SCAN", "starting_structure": "a calculated one from the Materials Project"}, "ground_state": {"method": "r²SCAN", "program": "dft", "energy_above_hull_meV_per_atom": 0, "band_gap_eV": 3.05, "magnetic_order": "none"}, "notes_on_the_results": {"notes": ["With 2% less and more volume (steps of 0.02 in ln V), and the shape and atoms relaxed, the pressure changes by +0.44 and −0.40 GPa, which is a bulk modulus of 20.9 GPa. Each 1% of volume changes a by 0.41%, b by 0.34% and c by 0.23%, and the angles too.", "The r²SCAN gap changes by +26 meV when squeezed and by −24 meV when stretched, so dE/d ln V is −1.25 eV and dE/dP is 59.8 meV per GPa.", "The gap stays direct, so the least direct gap has nearly the same slope.", "The remaining notes are on the crystal's structure and ground state.", "Learned potentials relaxed some other structures of this formula and put them higher, and DFT didn't calculate them, so one may still be lower."]}, "run_times": {"this_property": ["r²SCAN relaxation in a fixed cell, 7 runs (24 atoms, 84 k-points): from 16 s (1 step) to 46 s (5 steps) on 16 vCPUs, summing to 3.9 min.", "r²SCAN single point with band energies, 3 runs (24 atoms, 20 k-points): from 11 s to 13 s (both of those: bands at 28 k-points) on 16 vCPUs (AMD EPYC), summing to 36 s.", "Together these used 72 vCPU-minutes."]}}